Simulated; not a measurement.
{"formula": "BaIr2Cu", "space_group": "R3m", "property": "electric field gradients and quadrupole couplings", "method": {"name": "r²SCAN", "program": "dft", "known_error": "These runs use the DFT code's usual PAW data, as the ground state did."}, "notes": ["The gradients are for atoms at rest. Vzz is the tensor's principal value of largest size. A coupling is the size of eQVzz/h, for the isotope's tabulated quadrupole moment Q (Stone, IAEA, INDC(NDS)-0833, 2021). A site's number counts its element's sites in the structure's order.", "Spin–orbit coupling is left out, which can move the gradients at and beside Ir. In our tests it moved some heavy elements' by next to nothing, and Bi's in Bi₂Se₃ by over half.", "The gradients are those of the magnetic state, whose order, uneven filling of the orbitals or slight distortion can give a site a gradient or an asymmetry that the structure's symmetry forbids. Where it makes a site's atoms differ, the largest is given. An NQR line leaves out the hyperfine field of that order, which would split it.", "The remaining notes are on the crystal's structure and ground state.", "The magnetic orders were compared without spin–orbit coupling, which is strong on Ir, and can change which is lowest.", "r²SCAN can give a metal moments that are too large, or that the real one lacks, and can choose the wrong order."], "caution": "Some of these results are doubtful; see the notes after them.", "structure": {"cell": {"a": 4.368, "c": 16.655}, "sites": [["Ba", "3a", 0, 0, 0], ["Ir", "3a", 0, 0, 0.1844], ["Ir", "3a", 0, 0, 0.5105], ["Cu", "3a", 0, 0, 0.8178]], "relaxed_in": "r²SCAN", "starting_structure": "a calculated one from the Alexandria database"}, "values": {"sites": {"Ba": {"Vzz_1e21_V_per_m2": -18.7, "asymmetry": 0.0, "isotope": "137Ba", "quadrupole_coupling_size_MHz": 107, "highest_NQR_line_MHz": 53.5}, "Ir1": {"Vzz_1e21_V_per_m2": 24.1, "asymmetry": 0.0, "Vzz_axis": "along c", "isotope": "191Ir", "quadrupole_coupling_size_MHz": 475, "highest_NQR_line_MHz": 238}, "Ir2": {"Vzz_1e21_V_per_m2": 20.7, "asymmetry": 0.0, "Vzz_axis": "along c", "isotope": "191Ir", "quadrupole_coupling_size_MHz": 408, "highest_NQR_line_MHz": 204}, "Cu": {"Vzz_1e21_V_per_m2": 5.45, "asymmetry": 0.0, "isotope": "63Cu", "quadrupole_coupling_size_MHz": 29.0, "highest_NQR_line_MHz": 14.5}}}, "ground_state": {"method": "r²SCAN", "program": "dft", "energy_above_hull_meV_per_atom": 44, "magnetic_order": "ferromagnetic", "kind_of_order_is_decided_in_this_method": false}, "notes_on_the_results": {"notes": ["By Löwdin's projections in the DFT code, Ir1's d orbitals hold 7.97 electrons, and dxy + dx²−y² − (dxz + dyz)/2 − dz² is −0.32, with z along the axis of Vzz; Ir2's d orbitals hold 7.98 electrons, and dxy + dx²−y² − (dxz + dyz)/2 − dz² is −0.34, with z along the axis of Vzz. These counts move charge from anions to cations, so they compare only between sites with like neighbours, and to about 0.03 electron. A positive imbalance makes Vzz more positive, but uneven p orbitals, which aren't counted, often outweigh it.", "The gradient at Ir1 and Ir2 is less sure than the known error says.", "At Ba and Cu, a coarser mesh of k-points may change the gradient by up to a quarter, or by 0.04 × 10²¹ V/m² where it is small.", "The remaining notes are on the crystal's structure and ground state.", "The magnetic order is undecided, since the lowest states are too close to rank with confidence."]}, "run_times": {"this_property": ["r²SCAN single point with electric field gradients (4 atoms, 12,800 k-points, spin-polarised): 3.8 min on 16 vCPUs (Intel Xeon).", "r²SCAN single point with electric field gradients on a coarser k-mesh as a check (4 atoms, 5,324 k-points, spin-polarised): 83 s on 16 vCPUs (Intel Xeon).", "r²SCAN single point (4 atoms, 2,704 k-points, spin-polarised): 65 s on 16 vCPUs (AMD EPYC).", "Together these used 1.7 vCPU-hours."]}}